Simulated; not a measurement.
{"formula": "YMnS3", "space_group": "Pnma", "property": "relaxed structure and formation energy", "method": {"name": "r²SCAN", "program": "dft", "known_error": "On magnetic metals in our tests, it missed measured formation enthalpies by 0.08 eV per atom and volumes by 2% on average. Its competing phases and elements may have used any of our builds. Put on one zero, their energies agreed within 0.13 meV per atom in nine of ten, but about one magnetic run in fifty ended in another state."}, "notes": ["A learned potential took the relaxation's first steps, and DFT finished it. No distortion of lower symmetry was looked for, except any that an order of spins or orbitals brings, so the crystal may be unstable against one.", "The hull is built from a list of measured and predicted phases of these elements, in the same method. Most of those were relaxed by a learned potential and then loosely by DFT, which in a few left the potential's cell as it was.", "In our tests the cohesive energies of 22 transition metals missed by 0.4 eV per atom on average, and a compound carries its elements' errors in proportion.", "The states at the Fermi level are averaged over about 0.1 eV.", "A label such as S1 counts that element's sites, in the structure's order.", "Without a U, r²SCAN can turn an insulating sulfide or selenide with moments into a metal, as r²SCAN did GaV₄S₈ in our tests, though most such metals had no gap in HSE06 either.", "r²SCAN can give a metal moments that are too large, or that the real one lacks, and can choose the wrong order."], "caution": "Some of these results are doubtful; see the notes after them.", "structure": {"cell": {"a": 7.717, "b": 3.794, "c": 12.698}, "sites": [["Y", "4c", 0.085, 0.25, 0.1686], ["Mn", "4c", 0.3463, 0.25, 0.9491], ["S", "4c", 0.2004, 0.25, 0.7881], ["S", "4c", 0.3465, 0.25, 0.5118], ["S", "4c", 0.4767, 0.25, 0.1138]], "relaxed_in": "r²SCAN", "before_relaxation": {"source": "a calculated one from the Alexandria database", "space_group": "Pnma", "cell": {"a": 7.662, "b": 3.756, "c": 12.79}, "sites": [["Y", "4c", 0.0917, 0.25, 0.17], ["Mn", "4c", 0.3413, 0.25, 0.9487], ["S", "4c", 0.1941, 0.25, 0.7865], ["S", "4c", 0.3474, 0.25, 0.507], ["S", "4c", 0.48, 0.25, 0.1142]]}}, "values": {"formation_energy_eV_per_atom": -1.58, "energy_above_hull_meV_per_atom": 82, "cohesive_energy_eV_per_atom": 4.82, "band_gap_eV": 0.0, "states_at_fermi_level_per_eV_per_atom": 0.15, "unenhanced_sommerfeld_coefficient_mJ_per_K2_per_mol_of_atoms": 0.35, "density_g_per_cm3": 4.29, "volume_Å3_per_atom": 18.59, "magnetic_order": "antiferromagnetic", "kind_of_order_is_decided_in_this_method": false, "net_moment_μB_per_formula_unit": 0.0, "dimensions_of_bonding": 3, "is_polar": false, "nearest_neighbours_Å": {"Mn–S": 2.32, "Y–S": 2.8}, "neighbours": {"Y": "9 S at 2.80 to 3.10 Å", "Mn": "6 S at 2.32 to 2.54 Å [MnS₆ octahedron, angles 81 to 100°]", "S1": "1 Mn at 2.33 Å and 4 Y (2 at 2.94 and 2 at 2.96 Å)", "S2": "2 Mn at 2.54 Å (97° apart) and 3 Y (2 at 2.80 and 1 at 2.94 Å)", "S3": "3 Mn (1 at 2.32 and 2 at 2.47 Å) and 2 Y at 2.89 and 3.10 Å"}, "shortest_distances_of_other_pairs_Å": {"Mn–Mn": 3.3, "Y–Mn": 3.44, "Y–Y": 3.79}, "lowest_mixture_of_other_formulas": [{"formula": "Y2S3", "space_group": "Ia-3", "share_of_atoms": 0.5, "formation_energy_eV_per_atom": -2.408, "structure_is_by_analogy": true}, {"formula": "MnS2", "space_group": "P-3m1", "share_of_atoms": 0.3, "formation_energy_eV_per_atom": -0.782, "structure_is_by_analogy": true}, {"formula": "MnS", "space_group": "F-43m", "share_of_atoms": 0.2, "formation_energy_eV_per_atom": -1.12, "structure_is_from": "the Materials Project"}], "energy_above_that_mixture_meV_per_atom": 82}, "notes_on_the_results": {"notes": ["In a separate calculation of its elastic constants at 0 K, a strain lowered the structure's energy, so it came out mechanically unstable. These values are for it undistorted.", "Through its 9 S, Y shares faces with 4 Y and 1 Mn, edges with 2 Y and 4 Mn, and corners with 4 Y and 5 Mn. Through its 6 S, Mn shares a face with 1 Y, edges with 4 Y and 4 Mn, and corners with 5 Y.", "The formation energy is relative to hcp Y (ferromagnetic in r²SCAN, unlike the real metal; the moments lower that metal by about 40 meV per Y atom), antiferromagnetic δ-Mn (lower in r²SCAN than its usual form) and orthorhombic S₈.", "Another structure of this formula, one from Alexandria in space group Pnma too but with its atoms arranged differently, lies 67 meV per atom below the crystal. That structure has a formation energy of −1.648 eV per atom and 19.5 Å³ per atom, and is listed with 20 atoms in its primitive cell. On its own mesh of k-points, that structure's gap is zero in r²SCAN (a full calculation may find another magnetic order, and a gap that differs by about 1 eV).", "The Y₂S₃ in the mixture lies 9 meV per atom below a measured form, which is in space group P2_1/m (COD 4030479).", "The MnS in the mixture lies 45 meV per atom below its usual form, which is in space group Fm-3m (COD 9008675).", "The magnetic order is undecided, since the lowest states are too close to rank with confidence.", "Against the structure on which the magnetic orders were first compared, the lowest one's relaxation shifts atoms by up to 0.05 Å.", "It has no gap, as the valence and conduction bands overlap, by at least 0.41 eV."]}, "run_times": {"relaxation_and_ground_state": ["The learned potential PET-OMat, first guess at the structure, which DFT may not use (20 atoms): 9 s on 4 vCPUs (AMD EPYC).", "r²SCAN single point (20 atoms, 24 k-points, spin-polarised): 21 s on 4 vCPUs (AMD EPYC).", "r²SCAN single point, 18 runs (spin-polarised): from 9 s (20 atoms, 84 k-points, light settings) to 91 s (80 atoms, 32 k-points, light settings) on 16 vCPUs (AMD EPYC), summing to 7.7 min.", "r²SCAN relaxation, 4 runs (spin-polarised): from 26 s (20 atoms, 112 k-points, 6 steps) to 54 s (40 atoms, 56 k-points, 8 steps) on 16 vCPUs (AMD EPYC), summing to 2.6 min.", "r²SCAN single point with band energies, 3 runs (20 atoms, 264 k-points, spin-polarised): from 44 s (bands at 28 k-points) to 86 s (bands at 140 k-points) on 16 vCPUs (AMD EPYC), summing to 2.9 min.", "Together these used 3.6 vCPU-hours."]}}